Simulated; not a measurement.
{"formula": "Ti4TaIr", "space_group": "C2/m", "property": "magnetic ground state among collinear orders", "method": {"name": "r²SCAN", "program": "dft", "known_error": "On metals with no moment on V to Ni or in an f shell in our tests, it told rightly whether a magnet has a net moment or is an antiferromagnet in 4 of 7, gave moments to 7 of 18 that have no magnetic order, and made weak magnets' moments several times too large. Its competing phases and elements may have used any of our builds. Put on one zero, their energies agreed within 0.13 meV per atom in nine of ten, but about one magnetic run in fifty ended in another state."}, "notes": ["The moments are spins alone, and a site's is that within a sphere whose radius is about 0.4 of its atom's shortest bond.", "A label such as Ti1 counts that element's sites, in the structure's order.", "The values with spin–orbit coupling rest on a further run, with no atom moved and the spins started along c. All the others leave it out."], "caution": "Some of these results are doubtful; see the notes after them.", "structure": {"cell": {"a": 9.606, "b": 4.455, "c": 5.565, "beta": 124.82}, "sites": [["Ti", "4i", 0.3185, 0, 0.6685], ["Ti", "4i", 0.3415, 0, 0.1831], ["Ta", "2a", 0, 0, 0], ["Ir", "2c", 0, 0, 0.5]], "relaxed_in": "r²SCAN", "starting_structure": "a calculated one from the Alexandria database"}, "values": {"magnetic_order": "antiferromagnetic", "kind_of_order_is_decided_in_this_method": true, "net_moment_μB_per_formula_unit": 0.0, "site_moments_μB": {"Ti1": [0.39, -0.39], "Ti2": [0.18, -0.18]}, "with_spin_orbit": {"sizes_of_spin_moments_μB": {"Ti": {"from": 0.17, "to": 0.39}}}, "without_it_on_the_same_k_points": {"sizes_of_spin_moments_μB": {"Ti": {"from": 0.17, "to": 0.39}}}, "list_of_orders": [{"order": "the ground state's order (spins opposed in none of the Ti1–Ti1 pairs at 2.72 Å, all of the Ti1–Ti2 pairs at 2.73 Å, all of the Ti1–Ti1 pairs at 3.34 Å and all at 4.82 Å)", "energy_meV_per_magnetic_atom": -4.9}, {"order": "spins opposed in none of the Ti1–Ti1 pairs at 2.72 Å, all at 3.34 Å and none at 4.82 Å (0.4 μB on only half of the Ti)", "energy_meV_per_magnetic_atom": -3.9}, {"order": "spins opposed in all of the Ti1–Ti1 pairs at 2.72 Å, none of the Ti1–Ti2 pairs at 2.73 Å, all of the Ti1–Ti1 pairs at 3.34 Å and all at 4.82 Å", "energy_meV_per_magnetic_atom": -0.2}, {"order": "parallel spins (0.2 μB on only half of the Ti)", "energy_meV_per_magnetic_atom": 0}]}, "ground_state": {"method": "r²SCAN", "program": "dft", "energy_above_hull_meV_per_atom": 20}, "notes_on_the_results": {"notes": ["By their coarse meshes of k-points, the list's energies can be several meV off.", "Spins are parallel out to 2.72 Å, and opposed in all of the Ti1–Ti1 pairs at 3.33 Å and in none at 4.45 Å. That leaves out the Ti atoms with smaller moments. The spins form (1 0 −1) layers 1.1 to 1.7 Å apart, two up and two down. DFT often gives a metal weak moments that the real one lacks, so this one's may not be real.", "This is the lowest state found from 13 collinear starts. The list's distances and energies, per magnetic atom, are from rougher runs with fewer k-points, on the structure relaxed from parallel spins. With the two compared states relaxed and with the full k-points, this state lies 6.8 meV per magnetic atom below parallel spins. The list leaves out further states, from +2.0 up. The atoms that count as magnetic here are half of the Ti."]}}